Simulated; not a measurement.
{"material": "amorphous SiO₂/largely crystalline HfO₂ with an oxide layer of 50% Be and 50% V", "family": "dipole layers between amorphous silica and largely crystalline hafnia", "design": {"dopant": "V", "codopant": "Be", "share": 50}, "added_cations_1e14_per_cm2": {"Be": 3.63, "V": 3.63}, "method": "Learned potentials made this structure. NEP89 quenched the two films, and PET-MAD relaxed them, and then, with every mass set to 25 u, melted the middle of the stack at 5000 K, held it at 3200 K for 4.5 ps, cooled it to 1400 K in 9 ps and then to 100 K, and relaxed it. r²SCAN at 500 eV (PAW, Γ point, dipole correction) then relaxed it for up to 12 steps, towards 0.12 eV/Å. Atoms tagged 0 stayed where the potentials put them, and those tagged 2 moved as one body. The undoped stacks' and crystalline oxides' values were calculated beforehand in the DFT code, with the same PAW files. A threshold shift is the vacuum step of a blank, which is the same stack with a layer of HfO₂, less this stack's.", "check_against_measurements": "This method missed its check: for six elements, differences between mean shifts were 0.32 V off, where 0.25 was allowed and predicting no change gives 0.44. That supports a large change's direction, and not its size. The other quantities are unchecked. No measured shift was compared for Be. No measured shift was compared for V.", "limits": "There is no silicon channel, gate metal or fixed charge, and the layer was put at the interface by hand. The potentials have no explicit long-range electrostatics. PET-MAD's energies favour large dipoles more than r²SCAN's do, so it probably exaggerates differences between layers. The slab's free faces can set its gap. The melt's height is fixed by an assumed volume for each oxide, which the added thickness mostly repeats.", "note": "This is one small glass. Its step scatters from glass to glass by 0.6 to 1.2 V, depending on the layer, so only the mean of many is a prediction. A state's shares are as the DFT code divides it among the atoms, and another division would give other shares.", "zero_of_the_shifts": "The blank only adds HfO₂ to HfO₂, which should shift nothing, yet its vacuum step lies 0.26 ± 0.05 V from that of the stack with no layer, for an unknown cause. So the zero of these shifts is unsure by about that much, and those from the blank were mostly more negative than the measured ones.", "threshold_shift_of_all_cells_V": {"mean": 0.004, "standard_error": 0.084, "cells": 123, "mean_from_the_stack_with_no_layer": 0.261}, "r2SCAN": {"vacuum_step_hafnia_less_silica_eV": -1.924, "slab_gap_eV": 2.429, "highest_filled_state_shares": {"O": 0.95, "Si": 0.0, "Hf": 0.04, "V": 0.0, "Be": 0.01}, "lowest_empty_state_shares": {"O": 0.27, "Si": 0.0, "Hf": 0.02, "V": 0.71, "Be": 0.01}, "threshold_shift_V": 0.956, "largest_force_left_eV_per_angstrom": 0.13, "dopants": {"Be": {"effective_coordination_number": 3.16, "oxygen_bond_angstrom": 1.566, "share_of_its_oxygens_on_Si": 0.08, "share_of_its_oxygens_on_Hf": 0.5}, "V": {"effective_coordination_number": 3.75, "oxygen_bond_angstrom": 1.718, "share_of_its_oxygens_on_Si": 0.0, "share_of_its_oxygens_on_Hf": 0.6}}, "Si_O_Si_bridges": 47, "oxygens_on_one_Si": 2, "O_O_bonds": 0}, "structure_from_the_learned_potentials": {"cell_angstrom": [10.5, 10.5, 29.0], "elements": "O O O Si O O Si O O Si Si Si O O Si Si O Si O Si O Si Si Si O O Si O Si O O O Si Si O O Si O O Si O O Si O O O O O O O O O O Si O Si Si O O Si O O O O O O O O Si O O O O Hf Hf O O O O O O O O Hf Hf O O Hf O O O Hf O O O O Hf Hf O O O O Hf O Hf O O O Hf O Hf Hf O O O O O Hf Hf Hf O O O Hf Hf O O Hf O Hf O O O Hf O Hf O O O O Hf O Hf O O V O Be O V V O O Be O O O O Be O V Be O O O O", "tags": "0110111100111100010000100000110111010111101111010000110011100111100010102121122122212112121111111122221112222122121112211221221112222211211222111111111111111111111111", "positions_angstrom": [[9.99, 1.163, 5.441], [6.291, 1.418, 10.649], [1.475, 8.942, 15.607], [6.334, 0.602, 7.231], [10.063, 8.519, 9.428], [7.467, 5.123, 12.5], [8.175, 3.815, 11.894], [0.53, 9.818, 11.374], [8.33, 4.993, 7.934], [7.31, 4.896, 9.198], [0.368, 1.723, 9.301], [4.377, 8.581, 9.923], [8.121, 9.775, 10.89], [0.369, 2.948, 10.303], [10.016, 8.405, 7.822], [2.273, 7.023, 7.051], [2.165, 5.665, 6.153], [7.459, 6.577, 11.768], [5.89, 4.426, 8.518], [10.462, 2.546, 6.23], [2.137, 4.033, 8.223], [7.879, 7.685, 6.008], [3.599, 4.31, 11.925], [8.198, 4.75, 6.317], [9.816, 9.944, 7.321], [5.176, 10.099, 6.679], [4.969, 8.501, 6.901], [7.59, 0.715, 6.213], [5.894, 1.98, 12.125], [7.259, 6.263, 10.137], [8.616, 7.689, 7.446], [4.723, 3.138, 12.161], [0.681, 4.064, 11.391], [9.691, 9.779, 10.401], [2.608, 6.528, 8.576], [7.905, 3.793, 10.27], [9.007, 10.452, 5.996], [2.047, 3.84, 12.295], [3.561, 4.619, 10.326], [6.778, 10.436, 10.204], [8.028, 0.918, 17.827], [3.49, 7.952, 6.457], [4.574, 7.17, 12.331], [8.741, 7.403, 12.257], [9.671, 0.723, 9.677], [2.864, 0.214, 12.227], [8.546, 9.016, 5.244], [9.782, 4.032, 12.238], [6.987, 0.029, 8.596], [0.841, 7.789, 7.101], [8.214, 6.169, 5.474], [1.482, 3.083, 5.87], [2.931, 9.3, 9.989], [4.068, 10.204, 13.244], [6.249, 7.796, 6.163], [5.566, 3.624, 7.119], [2.342, 5.158, 9.403], [6.168, 7.271, 12.444], [1.763, 0.968, 9.716], [2.477, 4.132, 6.638], [10.492, 2.224, 7.813], [7.352, 2.59, 12.616], [4.186, 7.237, 10.768], [5.526, 9.49, 10.607], [3.99, 5.69, 12.74], [5.664, 2.043, 7.431], [4.088, 3.887, 6.49], [4.992, 8.235, 8.49], [2.026, 10.329, 10.868], [6.736, 4.058, 6.07], [1.063, 5.344, 10.419], [9.41, 3.754, 5.887], [3.518, 0.376, 21.742], [8.953, 0.307, 19.602], [2.105, 5.633, 22.227], [10.367, 3.753, 18.006], [2.359, 9.272, 20.138], [8.726, 2.134, 23.706], [8.728, 9.13, 23.708], [10.054, 2.046, 19.771], [0.99, 0.383, 21.941], [6.241, 3.884, 21.942], [0.668, 9.134, 23.753], [6.422, 4.596, 16.599], [10.022, 0.382, 23.334], [2.99, 6.314, 17.702], [6.178, 6.381, 17.424], [2.106, 9.133, 22.227], [8.099, 8.064, 14.986], [8.727, 5.634, 23.709], [9.712, 9.448, 16.685], [8.969, 3.836, 19.598], [7.573, 2.024, 20.129], [2.73, 10.17, 17.639], [7.62, 5.963, 20.087], [6.549, 9.261, 16.862], [3.151, 7.391, 19.561], [6.317, 2.193, 18.482], [8.769, 7.377, 21.749], [3.476, 9.13, 23.7], [8.77, 0.378, 21.75], [0.667, 2.134, 23.754], [4.489, 9.752, 16.602], [0.93, 1.218, 16.352], [1.106, 5.389, 18.348], [6.242, 0.385, 21.941], [3.516, 3.88, 21.744], [0.988, 3.883, 21.939], [4.769, 7.383, 23.328], [5.116, 3.831, 18.019], [7.358, 9.134, 22.234], [2.104, 2.134, 22.226], [7.591, 8.896, 19.918], [5.915, 2.133, 23.755], [8.663, 7.287, 17.764], [4.784, 6.012, 19.779], [5.039, 0.656, 18.002], [4.769, 0.382, 23.327], [10.022, 3.882, 23.333], [1.011, 2.122, 18.342], [4.798, 2.205, 19.948], [0.991, 7.382, 21.94], [6.243, 7.384, 21.943], [3.915, 4.093, 19.582], [4.769, 3.882, 23.328], [5.916, 5.632, 23.756], [2.318, 5.529, 20.118], [6.293, 7.245, 19.11], [0.986, 7.581, 18.912], [7.356, 2.134, 22.233], [3.474, 2.131, 23.697], [3.476, 5.634, 23.698], [0.669, 5.632, 23.753], [10.022, 7.382, 23.333], [2.262, 1.748, 19.916], [9.346, 7.386, 19.741], [3.518, 7.378, 21.742], [2.365, 3.716, 18.269], [10.156, 5.507, 19.799], [8.767, 3.881, 21.75], [7.357, 5.634, 22.235], [5.916, 9.135, 23.755], [3.715, 0.406, 19.577], [0.25, 6.151, 16.676], [4.704, 5.086, 15.558], [0.954, 10.086, 16.752], [2.33, 6.434, 15.025], [0.909, 9.17, 19.426], [10.226, 7.199, 14.584], [9.212, 6.687, 16.166], [3.663, 6.353, 16.035], [7.601, 3.906, 18.249], [3.956, 10.436, 14.856], [1.149, 7.447, 15.115], [10.085, 9.182, 20.258], [0.456, 0.016, 18.542], [7.938, 0.383, 15.208], [4.068, 8.555, 13.057], [9.058, 7.639, 13.697], [4.671, 8.621, 19.009], [8.041, 9.45, 16.053], [7.68, 1.435, 16.35], [5.37, 0.662, 12.926], [8.275, 5.358, 15.821], [6.658, 2.53, 16.337], [4.383, 7.864, 15.944]]}, "structure_after_r2SCAN": {"cell_angstrom": [10.5, 10.5, 29.0], "elements": "O O O Si O O Si O O Si Si Si O O Si Si O Si O Si O Si Si Si O O Si O Si O O O Si Si O O Si O O Si O O Si O O O O O O O O O O Si O Si Si O O Si O O O O O O O O Si O O O O Hf Hf O O O O O O O O Hf Hf O O Hf O O O Hf O O O O Hf Hf O O O O Hf O Hf O O O Hf O Hf Hf O O O O O Hf Hf Hf O O O Hf Hf O O Hf O Hf O O O Hf O Hf O O O O Hf O Hf O O V O Be O V V O O Be O O O O Be O V Be O O O O", "tags": "0110111100111100010000100000110111010111101111010000110011100111100010102121122122212112121111111122221112222122121112211221221112222211211222111111111111111111111111", "positions_angstrom": [[9.99, 1.163, 5.441], [6.276, 1.418, 10.669], [1.558, 8.419, 15.634], [6.334, 0.602, 7.231], [10.036, 8.525, 9.425], [7.469, 5.147, 12.45], [8.159, 3.812, 11.884], [0.485, 9.81, 11.357], [8.33, 4.993, 7.934], [7.31, 4.896, 9.198], [0.346, 1.684, 9.284], [4.344, 8.561, 9.903], [8.066, 9.76, 10.886], [0.481, 2.845, 10.356], [10.016, 8.405, 7.822], [2.273, 7.023, 7.051], [2.165, 5.665, 6.153], [7.465, 6.585, 11.682], [5.89, 4.426, 8.518], [10.462, 2.546, 6.23], [2.137, 4.033, 8.223], [7.879, 7.685, 6.008], [3.592, 4.334, 11.934], [8.198, 4.75, 6.317], [9.816, 9.944, 7.321], [5.176, 10.099, 6.679], [4.969, 8.501, 6.901], [7.59, 0.715, 6.213], [5.857, 1.99, 12.129], [7.229, 6.275, 10.079], [8.616, 7.689, 7.446], [4.707, 3.159, 12.148], [0.684, 4.034, 11.391], [9.636, 9.775, 10.396], [2.608, 6.528, 8.576], [7.903, 3.791, 10.262], [9.007, 10.452, 5.996], [2.042, 3.893, 12.322], [3.536, 4.642, 10.339], [6.735, 10.437, 10.195], [7.673, 0.132, 17.419], [3.49, 7.952, 6.457], [4.612, 7.173, 12.289], [8.793, 7.372, 12.103], [9.615, 0.734, 9.694], [2.834, 0.201, 12.097], [8.546, 9.016, 5.244], [9.769, 3.99, 12.212], [6.987, 0.029, 8.596], [0.841, 7.789, 7.101], [8.214, 6.169, 5.474], [1.482, 3.083, 5.87], [2.859, 9.187, 9.954], [3.991, 10.202, 13.145], [6.249, 7.796, 6.163], [5.566, 3.624, 7.119], [2.323, 5.156, 9.396], [6.202, 7.312, 12.373], [1.713, 0.837, 9.572], [2.477, 4.132, 6.638], [10.492, 2.224, 7.813], [7.312, 2.61, 12.627], [4.214, 7.204, 10.735], [5.441, 9.537, 10.588], [4.036, 5.707, 12.746], [5.664, 2.043, 7.431], [4.088, 3.887, 6.49], [4.992, 8.235, 8.49], [1.967, 10.262, 10.78], [6.736, 4.058, 6.07], [1.018, 5.302, 10.387], [9.41, 3.754, 5.887], [3.095, -0.325, 21.472], [8.53, -0.411, 19.306], [1.683, 4.932, 21.956], [10.066, 2.993, 17.796], [1.893, 8.598, 19.855], [8.304, 1.433, 23.436], [8.305, 8.429, 23.437], [9.696, 1.249, 19.483], [0.568, -0.318, 21.671], [5.819, 3.183, 21.672], [0.246, 8.433, 23.483], [6.122, 4.052, 16.421], [9.599, -0.319, 23.064], [2.61, 5.663, 17.443], [5.888, 5.816, 17.303], [1.684, 8.432, 21.957], [7.828, 7.594, 14.696], [8.304, 4.933, 23.439], [9.469, 9.03, 16.001], [8.657, 3.059, 19.334], [7.192, 1.289, 19.813], [2.354, 10.066, 17.534], [7.204, 5.313, 19.827], [5.991, 8.801, 16.244], [2.68, 6.709, 19.315], [5.923, 1.533, 18.179], [8.347, 6.676, 21.479], [3.054, 8.43, 23.43], [8.347, -0.323, 21.48], [0.245, 1.433, 23.484], [3.88, 9.266, 16.317], [0.535, 0.726, 16.089], [0.73, 4.659, 18.067], [5.82, -0.316, 21.671], [3.094, 3.179, 21.473], [0.566, 3.182, 21.668], [4.347, 6.682, 23.058], [4.815, 3.239, 17.833], [6.935, 8.433, 21.964], [1.682, 1.433, 21.956], [7.134, 8.223, 19.686], [5.493, 1.432, 23.485], [8.435, 6.918, 17.417], [4.324, 5.329, 19.572], [4.79, -0.112, 17.8], [4.346, -0.319, 23.057], [9.599, 3.181, 23.062], [0.766, 1.385, 18.118], [4.43, 1.532, 19.659], [0.569, 6.681, 21.67], [5.82, 6.683, 21.673], [3.516, 3.389, 19.336], [4.347, 3.182, 23.057], [5.494, 4.932, 23.485], [1.883, 4.818, 19.852], [5.804, 6.595, 19.025], [0.576, 6.855, 18.652], [6.934, 1.433, 21.963], [3.052, 1.43, 23.427], [3.054, 4.933, 23.428], [0.247, 4.931, 23.483], [9.599, 6.681, 23.062], [1.902, 1.148, 19.777], [8.929, 6.673, 19.463], [3.096, 6.678, 21.472], [2.051, 3.025, 17.97], [9.731, 4.805, 19.491], [8.344, 3.18, 21.48], [6.934, 4.933, 21.965], [5.494, 8.434, 23.484], [3.378, -0.271, 19.334], [-0.165, 5.369, 16.411], [4.415, 4.526, 15.367], [0.487, 9.583, 16.421], [2.028, 5.892, 14.789], [0.477, 8.438, 19.122], [10.08, 6.878, 14.498], [8.941, 6.17, 15.902], [3.348, 5.787, 15.815], [7.309, 3.234, 17.996], [3.664, 10.341, 14.734], [1.038, 7.073, 14.94], [9.658, 8.48, 19.971], [-0.001, -0.767, 18.179], [7.548, -0.106, 14.808], [4.083, 8.557, 12.988], [8.987, 7.417, 13.578], [4.191, 7.987, 18.843], [7.552, 8.991, 15.695], [7.312, 0.878, 16.019], [5.282, 0.697, 12.947], [7.863, 4.94, 15.559], [6.297, 1.968, 16.086], [4.039, 7.314, 15.773]]}, "run_times": ["melt and quench of 2 cells with the learned potential PET-MAD, 64 runs (166 atoms): 1,975 to 5,824 s each on 4 vCPUs (AMD EPYC, Intel Xeon).", "r²SCAN relaxation, 127 runs (166 atoms): 112 to 1,187 s each on 16 vCPUs (AMD EPYC, Intel Xeon).", "HSE06 single point, 4 runs (166 atoms): 580 to 856 s each on 16 vCPUs (AMD EPYC, Intel Xeon)."]}